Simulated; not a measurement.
{"formula": "Cs2BaMnBr6", "space_group": "Fm-3m", "property": "band gap", "method": {"name": "HSE06, without phonons or spin–orbit coupling", "program": "dft"}, "notes": ["Whether the gap is direct is judged in the zone of the magnetic cell, which is twice as large as the crystal's primitive cell and folds its bands.", "Excitations within a partly filled d shell can absorb light far below this gap.", "The remaining notes are on the crystal's structure and ground state.", "r²SCAN+U+rVV10 can choose the wrong magnetic order, or give one to a crystal that really has none."], "values": {"band_gap_eV": 5.03, "gap_type": "indirect, but nearly direct", "least_direct_gap_eV": 5.05, "sizes_of_the_largest_moments_within_atomic_spheres_μB": {"Mn": 4.54}}, "structure": {"cell": {"a": 11.52}, "sites": [["Cs", "8c", 0.25, 0.25, 0.25], ["Ba", "4a", 0, 0, 0], ["Mn", "4b", 0.5, 0.5, 0.5], ["Br", "24e", 0.2686, 0, 0]], "relaxed_in": "r²SCAN+U+rVV10 (U = 1.7 eV on Mn)", "starting_structure": "a calculated one from the Alexandria database"}, "ground_state": {"method": "r²SCAN+U+rVV10", "program": "dft", "energy_above_hull_meV_per_atom": 68, "band_gap_eV": 4.44, "magnetic_order": "antiferromagnetic"}, "notes_on_the_results": {"notes": ["The remaining notes are on the crystal's structure and ground state.", "The spins lie 8.1 Å or more apart and hardly couple, so they would be paramagnetic at all but the lowest temperatures."], "on_the_method": {"known_error": "We have no test on such salts of divalent manganese, and in our tests on ten ionic halides without moments, to which it gave 4 to 6 eV, HSE06 was 1.1 to 2.6 eV narrower than the measured band gap."}}, "run_times": {"this_property": ["HSE06 single point with band energies (20 atoms, 16 k-points, bands at 2 k-points, spin-polarised): 90 s on 16 vCPUs (Intel Xeon)."]}}